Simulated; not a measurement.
{"formula": "Cu2(SeH)Se", "space_group": "C2/m", "property": "electric field gradients and quadrupole couplings", "method": {"name": "r²SCAN+rVV10", "program": "dft", "known_error": "In our tests on 74 crystals, 83 quadrupole couplings of various elements lay typically 10% from the measured ones, and within 25% four times in five, though small ones can be far off."}, "notes": ["The gradients are for atoms at rest. Vzz is the tensor's principal value of largest size. A coupling is the size of eQVzz/h, for the isotope's tabulated quadrupole moment Q (Stone, IAEA, INDC(NDS)-0833, 2021). A site's number counts its element's sites in the structure's order.", "Our tests had no ²H."], "caution": "Some of these results are doubtful; see the notes after them.", "structure": {"cell": {"a": 14.426, "b": 4, "c": 6.469, "beta": 114.24}, "sites": [["Cu", "4i", 0.0553, 0, 0.3825], ["Cu", "4i", 0.3102, 0, -0.0009], ["H", "4i", 0.2842, 0, 0.5126], ["Se", "4i", 0.1255, 0, 0.7868], ["Se", "4i", 0.3812, 0, 0.7156]], "relaxed_in": "r²SCAN+rVV10", "starting_structure": "a calculated one from the Alexandria database"}, "values": {"sites": {"Cu1": {"Vzz_1e21_V_per_m2": 4.37, "asymmetry": 0.13, "Vzz_axis": "at 40° to its shortest bond (to Se)", "isotope": "63Cu", "quadrupole_coupling_size_MHz": 23.2, "highest_NQR_line_MHz": 11.6}, "Cu2": {"Vzz_1e21_V_per_m2": 2.44, "asymmetry": 0.6, "Vzz_axis": "at 60° to its shortest bond (to Se)", "isotope": "63Cu", "quadrupole_coupling_size_MHz": 13.0, "highest_NQR_line_MHz": 6.87}, "H": {"Vzz_1e21_V_per_m2": 1.64, "asymmetry": 0.02, "isotope": "2H", "quadrupole_coupling_size_MHz": 0.113, "highest_NQR_line_MHz": 0.086}, "Se1": {"Vzz_1e21_V_per_m2": -5.07, "asymmetry": 0.57}, "Se2": {"Vzz_1e21_V_per_m2": 26.0, "asymmetry": 0.13}}}, "ground_state": {"method": "r²SCAN+rVV10", "program": "dft", "energy_above_hull_meV_per_atom": 31, "magnetic_order": "none"}, "notes_on_the_results": {"notes": ["By Löwdin's projections, Cu1's d orbitals hold 9.72 electrons, and dxy + dx²−y² − (dxz + dyz)/2 − dz² is +0.09, with z along the axis of Vzz; Cu2's d orbitals hold 9.73 electrons, and dxy + dx²−y² − (dxz + dyz)/2 − dz² is +0.04, with z along the axis of Vzz. These counts move charge from anions to cations, so they compare only between sites with like neighbours, and to about 0.03 electron. A positive imbalance makes Vzz more positive, but uneven p orbitals, which aren't counted, often outweigh it.", "At H, Se1 and Se2, a coarser mesh of k-points may change the gradient by up to a quarter, or by 0.04 × 10²¹ V/m² where it is small.", "The remaining notes are on the crystal's structure and ground state.", "The crystal's relaxation moved far from the starting structure.", "The crystal's strongest bonds, judged by their lengths, formed layers before its relaxation, and now form a three-dimensional network."]}, "run_times": {"this_property": ["r²SCAN+rVV10 single point with electric field gradients, 2 runs (10 atoms): 22 s (1,250 k-points) and 69 s (3,000 k-points) on 16 vCPUs (Intel Xeon).", "r²SCAN+rVV10 single point (10 atoms, 512 k-points): 48 s on 16 vCPUs (Intel Xeon).", "Together these used 37 vCPU-minutes."]}}